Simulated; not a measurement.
{"formula": "NbClF8", "space_group": "Pcca", "property": "relaxed structure and formation energy", "method": {"name": "r²SCAN+rVV10", "program": "dft", "known_error": "On crystals of molecules or chains in our tests, it missed measured formation enthalpies by 0.07 eV per atom and volumes by 3% on average; but in 131 F-rich crystals, r²SCAN+rVV10, mostly without a U, made every volume smaller than the measured one, by 6% on average. Its competing phases and elements may have used any of our builds. Put on one zero, their energies agreed within 0.13 meV per atom in nine of ten, but about one magnetic run in fifty ended in another state."}, "notes": ["The hull is built from a list of measured and predicted phases of these elements, in the same method. Most of those were relaxed by a learned potential and then loosely by DFT, which in a few left the potential's cell as it was.", "In our tests the cohesive energies of 22 transition metals missed by 0.4 eV per atom on average, and a compound carries its elements' errors in proportion.", "The cohesive energy is relative to free atoms, and not to free molecules.", "A label such as F1 counts that element's sites, in the structure's order.", "The formation energy is relative to bcc Nb, Cl₂ molecules and F₂ molecules.", "Our list of phases has no other structure of this formula, so none was compared.", "In a crystal of molecules, the gap in r²SCAN+rVV10 was typically 35 to 45% narrower than by G₀W₀ in our tests."], "structure": {"cell": {"a": 9.671, "b": 5.774, "c": 10.319}, "sites": [["Nb", "4c", 0, 0.398, 0.25], ["Cl", "4d", 0.25, 0, 0.0337], ["F", "8f", 0.1007, 0.3702, 0.4054], ["F", "8f", 0.1168, 0.1441, 0.1805], ["F", "8f", 0.1206, 0.3806, 0.685], ["F", "8f", 0.1478, 0.1121, 0.9285]], "relaxed_in": "r²SCAN+rVV10", "before_relaxation": {"source": "a measured one from the Crystallography Open Database", "space_group": "Pcca", "cell": {"a": 9.981, "b": 5.781, "c": 10.522}, "sites": [["Nb", "4c", 0, 0.396, 0.25], ["Cl", "4d", 0.25, 0, 0.0348], ["F", "8f", 0.1023, 0.3725, 0.3977], ["F", "8f", 0.1118, 0.1514, 0.1786], ["F", "8f", 0.1123, 0.3813, 0.6832], ["F", "8f", 0.1516, 0.1111, 0.9354]]}}, "values": {"formation_energy_eV_per_atom": -2.313, "energy_above_hull_meV_per_atom": 0, "cohesive_energy_eV_per_atom": 3.83, "band_gap_eV": 3.97, "gap_is_direct": true, "least_direct_gap_eV": 3.97, "density_g_per_cm3": 3.23, "volume_Å3_per_atom": 14.41, "magnetic_order": "none", "dimensions_of_bonding": 0, "is_polar": false, "nearest_neighbours_Å": {"Cl–F": 1.6, "Nb–F": 1.86}, "neighbours": {"Nb": "6 F (2 at 1.86, 2 at 1.88 and 2 at 1.99 Å) [NbF₆ octahedron, angles 85 to 94°]", "Cl": "4 F (2 at 1.60 and 2 at 2.16 Å, the nearest two 95° apart)", "F1": "1 Nb at 1.88 Å", "F2": "1 Nb at 1.99 Å and 1 Cl at 2.16 Å (Nb–F–Cl 152°)", "F3": "1 Nb at 1.86 Å", "F4": "1 Cl at 1.60 Å"}, "lowest_mixture_of_other_formulas": [{"formula": "NbF5", "space_group": "C2/m", "share_of_atoms": 0.6, "formation_energy_eV_per_atom": -3.36, "structure_is_from": "the Materials Project"}, {"formula": "ClF3", "space_group": "Pnma", "share_of_atoms": 0.4, "formation_energy_eV_per_atom": -0.734, "structure_is_from": "the Materials Project"}], "energy_above_that_mixture_meV_per_atom": -3}, "measured": ["Measured at an unlisted temperature: a = 9.981 Å, b = 5.781 Å and c = 10.522 Å (Zhurnal Neorganicheskoi Khimii 36, 2266, 1991; COD 1536700). The relaxed volume is 5.1% smaller. In the measured cell, the relaxed fractional coordinates put every atom within 0.09 Å of its measured place. One Cl atom's 2 nearest F in the measured crystal lie at a mean of 1.57 Å, and in the relaxed one the same atoms lie at a mean of 1.60 Å. Either the calculation or the measurement may be at fault, since published coordinates are often much less sure than the cell.", "Measured: volume 15.18 Å³/atom (diffraction)."], "notes_on_the_results": {"notes": ["DFT reaches this structure both by itself and after a learned potential has taken the relaxation's first steps. No distortion of lower symmetry was looked for, except any that an order of spins or orbitals brings, so the crystal may be unstable against one.", "Its volume ends 5% smaller than in the measured structure from which it began. The calculation leaves out thermal and zero-point expansion.", "Through its 6 F, Nb shares corners with 2 Cl. Through its 4 F, Cl shares corners with 2 Nb.", "The strongest bonds, judged by their lengths, form separate NbF₆ and ClF₂ groups, and the shortest contact between those is Cl–F at 2.16 Å.", "The relaxed crystal is itself among the listed phases, one from the Materials Project, and the Materials Project or the COD lists a sample in its space group.", "No moments survive from a start with parallel spins.", "The band gap is direct, at the zone-boundary point k = (0, 0.5, 0). Here k is in the reciprocal axes of the conventional cell."]}, "run_times": {"relaxation_and_ground_state": ["The learned potential PET-MAD, first guess at the structure, which DFT may not use (40 atoms): 18 s on 4 vCPUs (AMD EPYC).", "r²SCAN+rVV10 single point, 2 runs (40 atoms, 16 k-points, spin-polarised): 44 to 50 s each on 4 vCPUs (Intel Xeon).", "r²SCAN+rVV10 relaxation, 4 runs (40 atoms): from 8 s (12 k-points, 4 steps) to 21 s (16 k-points, 9 steps) on 16 vCPUs (AMD EPYC), summing to 50 s.", "r²SCAN+rVV10 single point with band energies (40 atoms, 16 k-points, bands at 54 k-points): 3 s on one H100 GPU.", "r²SCAN+rVV10 single point with band energies (40 atoms, 16 k-points, bands at 13 k-points): 10 s on 16 vCPUs (Intel Xeon).", "r²SCAN+rVV10 single point with band energies (40 atoms, 16 k-points, bands at 7 k-points): 29 s on 4 vCPUs (Intel Xeon Platinum 8488C).", "Together these used 25 vCPU-minutes and 3 s of an H100."]}}